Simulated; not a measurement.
{"formula": "CaVGe3", "space_group": "P6_3/mmc", "property": "plasma frequency and Fermi velocity", "method": {"name": "r²SCAN", "program": "The DFT code and BoltzTraP2 26.3.1", "known_error": "In our tests on 28 metals, its plasma frequencies missed the measured ones by 13% in the median and were mostly too high, most of all in the magnets Fe and FeSn, at 1.7 and 2.6 times the measured."}, "notes": ["BoltzTraP2 interpolated the bands from 675 irreducible k-points. The sums over the Fermi surface are at 300 K, without spin–orbit coupling, averaged over magnetic domains. The plasma frequency is Drude's, unscreened. All electrons are taken to have one mean free path λ, which isn't calculated. Correlations that make electrons heavier are left out.", "These are the figures of the magnetic order that is given, and can change much with that order."], "caution": "The crystal's structure or ground state is in some doubt; see the notes after the results.", "values": {"plasma_frequency_eV": 2.11, "rms_fermi_velocity_1e5_m_per_s": 2.93, "resistivity_times_mean_free_path_1e-16_ohm_m2": 34.9}, "structure": {"cell": {"a": 6.152, "c": 5.693}, "sites": [["Ca", "2c", "1/3", "2/3", 0.25], ["V", "2a", 0, 0, 0], ["Ge", "6h", 0.8047, 0.6094, 0.25]], "relaxed_in": "r²SCAN", "starting_structure": "a calculated one from the Alexandria database"}, "ground_state": {"method": "r²SCAN", "program": "dft", "energy_above_hull_meV_per_atom": 69, "magnetic_order": "antiferromagnetic", "kind_of_order_is_decided_in_this_method": false}, "notes_on_the_results": {"notes": ["On their own k-mesh, these sums have 0.37 states per eV and atom at the Fermi level.", "The resistivity times λ is 36.4 × 10⁻¹⁶ Ω m² in the ab plane and 32.4 along c, with a harmonic mean of 34.9.", "The remaining notes are on the crystal's structure and ground state.", "The magnetic order is undecided, since the lowest states are too close to rank with confidence. Only some starts reach its moments, and DFT often gives such a metal moments that the real one lacks, so this one's may not be real."]}, "run_times": {"this_property": ["r²SCAN single point with band energies, 8 runs (20 atoms, 288 k-points, spin-polarised): from 55 s (bands at 50 k-points) to 2.6 min (bands at 338 k-points) on 16 vCPUs, summing to 13 min.", "BoltzTraP2, band interpolation and Boltzmann transport, 4 runs (20 atoms): from 3 s (12 bands, 50 irreducible k-points) to 5 s (16 bands, 675 irreducible k-points) on 4 vCPUs (AMD EPYC), summing to 17 s.", "Together these used 3.4 vCPU-hours."]}}